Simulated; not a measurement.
{"formula": "KHg2AuBr8", "space_group": "P-1", "property": "orbital make-up of the electronic states", "method": {"name": "r²SCAN+rVV10, with Löwdin's projections of the states", "program": "our DFT code", "known_error": "In our tests on 61 crystals, our DFT code and VASP agreed within 0.05 eV on a centre and 1 point on a share nine times in ten, but another choice of orbitals often changes a share by 10 to 60% of itself, and typically moves a centre by 0.1 eV, or by 0.3 for an early metal's d and 0.7 for a metal's p."}, "notes": ["Our DFT code projects the states on free atoms' orbitals, made orthogonal by Löwdin's method, and our own script averages over energy, so counts and shares are approximate.", "A shell's centre is the mean energy of the middle 80% of its filled states, over all its element's atoms, and its marks are the means around their 10% and 90% points. Its count includes its share of the bonds, so a formally empty shell has one too.", "Energies are from the valence-band top, and states are counted down to −12 eV, or −17 for K 3p, Hg 5d and Br 4p. A shell may have gaps between its marks, so its centre is a mean and needn't be a level. Weight in a distant band can pull a mark far out, and the centre too.", "The shares of the highest filled and the lowest empty state are means over any states that are degenerate with them. Those within 0.3 eV can differ, since a flatter band nearby can outweigh that state.", "The rest of the states lies in shells that aren't named, such as most elements' outer s, or in no orbital, as between the atoms. Most metals' empty p shells aren't projected on, so their neighbours' counts and shares take in part of that weight.", "These states are calculated without spin–orbit coupling, which would split Au 5d, Br 4p and Hg 5d.", "The remaining notes are on the crystal's structure and ground state.", "In our tests on compounds of Rh, Ir, Pd, Pt or Au with oxygen or a halogen, the gap in r²SCAN+rVV10 was typically 30 to 50% narrower than HSE06's, which may itself be too wide."], "caution": "The crystal's structure or ground state is in some doubt; see the notes after the results.", "structure": {"cell": {"a": 6.696, "b": 7.631, "c": 8.588, "alpha": 86.08, "beta": 65.03, "gamma": 87.94}, "sites": [["K", "1a", 0, 0, 0], ["Hg", "2i", 0.486, 0.5226, 0.264], ["Au", "1b", 0, 0, 0.5], ["Br", "2i", 0.2344, 0.8628, 0.6304], ["Br", "2i", 0.2844, 0.9083, 0.2234], ["Br", "2i", 0.2261, 0.3795, 0.5348], ["Br", "2i", 0.2378, 0.3797, 1.023]], "relaxed_in": "r²SCAN+rVV10", "starting_structure": "a calculated one from the Alexandria database"}, "values": {"filled_shells": {"K 3p": {"electrons_per_atom": 6.0, "centre_eV": -12.15, "lower_mark_eV": -12.2, "upper_mark_eV": -12.1}, "Hg 5d": {"electrons_per_atom": 9.9, "centre_eV": -5.84, "lower_mark_eV": -6.5, "upper_mark_eV": -4.9}, "Au 5d": {"electrons_per_atom": 9.2, "centre_eV": -3.75, "lower_mark_eV": -5.2, "upper_mark_eV": -1.3}, "Br 4p": {"electrons_per_atom": 5.4, "centre_eV": -1.55, "lower_mark_eV": -4.1, "upper_mark_eV": -0.3}}, "shares_within_0.3_eV_of_the_valence_band_top_percent": {"Br 4p": 93, "Au 5d": 4, "Hg 5d": 1, "the rest": 1}, "shares_within_0.3_eV_of_the_conduction_band_bottom_percent": {"Br 4p": 69, "Au 5d": 27, "the rest": 4}, "shares_of_the_highest_filled_state_percent": {"Br 4p": 89, "Au 5d": 8, "Hg 5d": 1, "the rest": 2}, "shares_of_the_lowest_empty_state_percent": {"Br 4p": 69, "Au 5d": 27, "the rest": 4}}, "ground_state": {"method": "r²SCAN+rVV10", "program": "our DFT code", "energy_above_hull_meV_per_atom": 55, "magnetic_order": "none"}, "notes_on_the_results": {"notes": ["The highest energy at which K 3p holds most of the states is −12.02 eV, and the next band begins 5.35 eV above that.", "The remaining notes are on the crystal's structure and ground state.", "The crystal's relaxation moved far from the starting structure."]}, "run_times": {"this_property": ["Our DFT code, r²SCAN+rVV10 single point with density of states (12 atoms, 4×4×4 k-mesh, 504-point k-mesh for the density of states): 75 s on 16 vCPUs (Intel Xeon)."]}}